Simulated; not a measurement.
{"formula": "Rb3AuSi4", "space_group": "Pmmn", "property": "lattice thermal conductivity", "of": {"temperature_K": 300}, "method": {"name": "the phonons' Boltzmann equation with three-phonon, four-phonon and isotope scattering, and wave-like tunnelling between branches, on forces from r²SCAN", "program": "The DFT code, phono3py 4.13 and FourPhonon 1.3, with our own scripts for the force constants", "known_error": "In our test of r²SCAN near 300 K on 7 crystals with such strongly damped phonons, it was typically a factor of 1.4 from the measured value, and mostly too low."}, "notes": ["The crystal is taken as perfectly ordered, and any mixing of its elements on one kind of site, as in a solid solution, would usually lower the conductivity, and greatly if their masses differ widely.", "The conductivity is a mean over directions, for the perfect lattice as it is at 0 K, whether or not that survives to this temperature.", "The force constants were fitted to the forces in 86 randomly displaced supercells, with Born charges found by perturbation theory with r²SCAN.", "The strongest bonds set the cubic forces' share, which says little of a loosely held atom.", "The carriers' medians are weighted by the heat that each mode carries, and that of the free path needn't be the product of the other two. These medians follow whichever modes still carry the heat, so more scattering can raise them.", "Branches are counted from the lowest at each wavevector.", "The phonons' mesh has 495 wavevectors, and a listed mode's share of the heat is that of all its equivalent wavevectors together. The modes nearest Γ also stand for the longer waves that the mesh misses, so their shares, and those of the lowest frequencies, depend on the mesh. The four-phonon rates are sampled at random, so the lifetime and share of a mode that is scattered mostly that way can be far off.", "Tunnelling between branches is in the conductivity, and is left out of the shares of the heat and of the medians.", "An element's sites are numbered in the order in which the structure lists them.", "Wavevectors q are in the reciprocal axes of the conventional cell.", "The values leave out spin–orbit coupling.", "The remaining notes are on the crystal's structure and ground state.", "In an intermetallic compound, boride, carbide or silicide of a transition metal, the gap in r²SCAN can be too wide as well as too narrow."], "caution": "Some of these results are doubtful; see the notes after them.", "values": {"conductivity_W_per_m_K": 0.63, "conductivity_by_axis_W_per_m_K": {"a": 0.57, "b": 0.44, "c": 0.88}, "isotopically_pure_conductivity_W_per_m_K": 0.63, "conductivity_in_100_nm_grains_W_per_m_K": 0.5, "conductivity_by_axis_within_one_100_nm_grain_W_per_m_K": {"a": 0.46, "b": 0.33, "c": 0.71}, "frequency_below_which_heat_is_carried_in_100_nm_grains_cm-1": {"50%": 33, "90%": 92}, "percent_of_heat_by_the_lowest_three_branches_in_100_nm_grains": 47, "lattice_thermal_diffusivity_mm2_per_s": 0.52, "isochoric_heat_capacity_MJ_per_m3_K": 1.2, "heat_carriers": {"median_free_path_nm": 12, "median_speed_km_per_s": 1.5, "median_lifetime_ps": 6.8, "percent_of_heat_capacity_that_carries_half_the_heat": 0.79}, "frequency_below_which_heat_is_carried_cm-1": {"50%": 27, "90%": 77}, "percent_of_heat_by_frequency_cm-1": {"0 to 20": 32, "20 to 40": 39, "40 to 60": 16, "60 to 80": 4, "80 to 100": 4, "100 to 120": 1, "over 120": 5}, "percent_of_heat_by_branch": {"1": 15, "2": 19, "3": 23, "4": 8, "5": 7, "6": 3, "7 to 48": 25}, "modes_that_carry_the_most_heat": [{"branch": 3, "at": "q = (0, 0, 1/11)", "equivalent_wavevectors": 2, "frequency_cm-1": 25, "speed_km_per_s": 4.7, "lifetime_ps": 25, "percent_of_heat": 5.7}, {"branch": 3, "at": "q = (1/9, 0, 1/11)", "equivalent_wavevectors": 4, "frequency_cm-1": 27, "speed_km_per_s": 4.2, "lifetime_ps": 12, "percent_of_heat": 4.2}, {"branch": 3, "at": "q = (0, 1/5, 0)", "equivalent_wavevectors": 2, "frequency_cm-1": 15, "speed_km_per_s": 2.5, "lifetime_ps": 36, "percent_of_heat": 2.6}, {"branch": 2, "at": "q = (0, 1/5, 0)", "equivalent_wavevectors": 2, "frequency_cm-1": 8, "speed_km_per_s": 1.5, "lifetime_ps": 86, "percent_of_heat": 2.3}, {"branch": 4, "at": "q = (0, 1/5, 1/11)", "equivalent_wavevectors": 4, "frequency_cm-1": 26, "speed_km_per_s": 3.2, "lifetime_ps": 12, "percent_of_heat": 2.2}, {"branch": 3, "at": "q = (1/9, 0, 0)", "equivalent_wavevectors": 2, "frequency_cm-1": 16, "speed_km_per_s": 2.9, "lifetime_ps": 23, "percent_of_heat": 2.2}, {"branch": 2, "at": "q = (1/9, 1/5, 1/11)", "equivalent_wavevectors": 8, "frequency_cm-1": 20, "speed_km_per_s": 2.1, "lifetime_ps": 15, "percent_of_heat": 2.1}, {"branch": 2, "at": "q = (1/9, 0, 1/11)", "equivalent_wavevectors": 4, "frequency_cm-1": 16, "speed_km_per_s": 2.4, "lifetime_ps": 17, "percent_of_heat": 1.9}], "heat_capacity_weighted_anharmonic_linewidth_percent_of_frequency": 4.5, "cubic_forces_at_classical_thermal_displacements_percent_of_harmonic": 22, "four_phonon_percent_of_heat_carrying_phonons_scattering": 16, "tunnelling_percent_of_conductivity": 12}, "structure": {"origin_choice": 2, "cell": {"a": 6.947, "b": 12.429, "c": 5.93}, "sites": [["Rb", "2a", 0.25, 0.25, 0.0691], ["Rb", "4e", 0.25, 0.0189, 0.6602], ["Au", "2b", 0.25, 0.75, 0.8066], ["Si", "4e", 0.25, 0.6468, 0.1723], ["Si", "4f", 0.5671, 0.25, 0.5623]], "relaxed_in": "r²SCAN", "starting_structure": "a calculated one, made by putting other elements into a structure from the Materials Project or the Crystallography Open Database and relaxing it with the learned potential PET-OMat"}, "ground_state": {"method": "r²SCAN", "program": "dft", "energy_above_hull_meV_per_atom": 0, "magnetic_order": "none"}, "notes_on_the_results": {"notes": ["The conductivity would be 24% higher without four-phonon scattering, and unchanged in the relaxation-time approximation.", "Our own correction for the longest sound waves, which phono3py's mesh samples poorly, gives 13% of the conductivity.", "The grains' walls are taken to scatter every phonon. The conductivity in grains includes 0.08 W/(m K) of tunnelling, which was calculated again with the walls' scattering added to the modes' widths. The values by axis within one grain include tunnelling.", "Tunnelling isn't calculated again for the mean values without four-phonon scattering and with one isotope of each element, but is held at 0.08 W/(m K).", "By the fitted force constants, the lowest optical mode at Γ is 26 cm⁻¹, moving the atoms mostly along a, with 60% of its kinetic energy on Au, 25% on Rb (24% on Rb1) and 15% on Si; and the lowest mode of the waves that double the cell, at q = (0, 0, 1/2), is 17 cm⁻¹, with 97% of its kinetic energy on Rb (72% on Rb1 and 25% on Rb2). Under 40 cm⁻¹ the fit can be off by tens of cm⁻¹, and can hide a weak instability. A mode can be low because its atoms are heavy, so these shares needn't show which atom is held most loosely.", "At 300 K its phonons are strongly damped. Heat then also shifts their frequencies, which is left out, and can change the value by a third or more.", "A separate calculation of its harmonic spectrum, by frozen waves, found no imaginary mode at its own wavevectors."]}, "run_times": {"this_property": ["Drawing of randomly displaced supercells: 2 s on 4 vCPUs (AMD EPYC).", "r²SCAN single point, 90 runs: from 8 s (64 atoms, 3 k-points) to 1.7 min (80 atoms, 8 k-points) on 16 vCPUs, summing to 24 min.", "r²SCAN DFPT permittivity and Born charges with their ground state (16 atoms, 48 k-points, 168-point k-mesh for the density and further k-points of its own for the field's response): 1.8 min on 16 vCPUs (AMD EPYC).", "phono3py and FourPhonon, phonon Boltzmann transport with three-phonon scattering and randomly sampled four-phonon processes, after a fit of force constants to given forces (16 atoms, 495 three-phonon q-points): 3.6 min on 16 vCPUs (AMD EPYC).", "Together these used 7.8 vCPU-hours."]}}